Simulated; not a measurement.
{"formula": "Li2SnSe3", "space_group": "Cc", "property": "point defect", "of": {"defect": "Se on Sn's site"}, "method": {"name": "r²SCAN+rVV10 supercell at one k-point, searched from several starting structures in PBEsol, corrected for its size, and set against HSE06's band edges", "program": "VASP 6.6.1, with our DFT code for the band edges and the permittivity, and pydefect 0.10.1 for the correction", "known_error": "This sort of defect wasn't checked systematically, but donors' levels deeper than 0.1 eV were 0.4 eV from measured ones on average, and anion vacancies' 0.6 eV; formation energies were 0.5 eV off for Schottky and Frenkel pairs, nearly all in halides, and a like calculation of neutral oxygen vacancies was 0.8 eV off."}, "notes": ["Charges from +2 to −2 were calculated, in a supercell of 48 atoms whose images lie 10.6 Å apart. There, at one mean-value k-point, away from Γ, VASP relaxed 19 defect structures with PBEsol, and then, with r²SCAN+rVV10, the best at each charge that the defect held. A relaxation stops, often at its first step in the second functional, once it is predicted to gain under 4 meV more in the first or 8 meV in the second, and that gain is counted. One that runs out of steps may have up to 50 meV left. The size correction (after Kumagai and Oba) uses a static permittivity of 7.1 to 9.6 by axis.", "Only the nearest neighbours are listed, so longer bonds may be left out.", "The remaining notes are on the crystal's structure and ground state.", "The gap in r²SCAN+rVV10 is typically 20 to 30% too narrow, by our tests."], "caution": "Some of these results are doubtful; see the notes after them.", "structure": {"cell": {"a": 12.522, "b": 7.21, "c": 7.826, "beta": 120.98}, "sites": [["Li", "4a", 0, 0.0658, 0], ["Li", "4a", 0.1739, 0.4123, 0.5264], ["Sn", "4a", 0.3172, 0.0852, -0.0068], ["Se", "4a", 0.1235, 0.0972, 0.3746], ["Se", "4a", 0.2921, 0.4174, 0.897], ["Se", "4a", 0.4575, 0.0797, 0.3828]], "relaxed_in": "r²SCAN+rVV10", "starting_structure": "a measured one from the Crystallography Open Database"}, "values": {"stable_charges": null, "transition_levels": null, "formation_energy_with_fermi_level_at_valence_band_top_eV": null, "formation_energy_with_fermi_level_in_mid_gap_eV": null}, "ground_state": {"method": "r²SCAN+rVV10", "program": "our DFT code", "energy_above_hull_meV_per_atom": 0, "magnetic_order": "none"}, "notes_on_the_results": {"notes": ["The band edges are HSE06's, by our DFT code, 2.2 eV apart. Aligned by the mean electrostatic potential, HSE06's valence-band top lies 0.32 eV below r²SCAN+rVV10's, and its conduction-band bottom 0.21 eV above r²SCAN+rVV10's, whose gap is 1.68 eV with the supercell's settings. These values leave out spin–orbit coupling, which narrows the ground state's gap by 0.07 eV. Unless it is said below, a deep level stays put while those edges move, so its depth changes by that edge's shift.", "The defect's levels aren't settled, since at a charge of +2 the whole cell rearranged. Started from the same rearrangement, the perfect supercell gains nothing that matters in PBEsol, so the rearrangement is the defect's own, and reaches too far for this cell.", "The study goes on without counting those runs of the defect, so none of the numbers below is settled. That leaves no calculated state at a charge of +2, though one there may be stable. It may lie far lower, so any formation energy below may be far too high, and any charge beyond those that were calculated is a guess. As the Fermi level rises through the gap, the defect's charge goes from +1 to 0, then −1, then −2. (+1/0) lies 0.26 eV above the valence-band top and 1.95 eV below the conduction-band bottom. (0/−1) lies 1.62 eV above the valence-band top and 0.59 eV below the conduction-band bottom. (−1/−2) lies 2.10 eV above the valence-band top and 0.11 eV below the conduction-band bottom.", "At a charge of +1, with one unpaired electron and 47% of the atoms' spin on one Se, it has 3 Se at 2.33 to 2.50 Å, where Sn had 4 Se at 2.48 to 2.62 Å (of which 1 Se is now 2.97 Å away). At a charge of 0, it has 4 Se at 2.36 to 2.79 Å, where Sn had 4 Se at 2.48 to 2.62 Å. At a charge of −1, with one unpaired electron and 67% of the atoms' spin on two Se, it has 2 Se at 2.36 Å, where Sn had 4 Se at 2.48 to 2.62 Å (of which 2 Se are now 2.99 to 3.13 Å away), and lies 0.3 Å off the site. At a charge of −2, it has 2 Se at 2.40 Å, where Sn had 4 Se at 2.48 to 2.62 Å (of which 2 Se are now 3.04 to 3.54 Å away), and lies 0.9 Å off the site.", "Formation energy, not settled: 1.16 eV with the Fermi level in mid-gap (0.90 eV at the valence-band top and 0.46 eV at the conduction-band bottom), under the conditions of growth that favour the defect most, with chemical potentials, counted from the elements at 0 K, of 0.00 eV for Se and −1.41 eV for Sn, in equilibrium with elemental Se and solid Li₄SnSe₄ from the Materials Project. Under the conditions that favour it least, it costs 1.37 eV more.", "At a charge of −1 the defect can capture a hole from the valence-band top, which frees 1.62 eV. Its luminescence isn't settled, since its levels aren't, so these numbers are only for information. The atoms then move, by 7.5 amu^½ Å in mass-weighted distance, and give 0.56 eV to phonons, so the emission peaks at 1.05 eV. Of that relaxation, 0.12 eV is the correction for the cell's size, mostly for the ions' polarisation beyond it. The motion and its forces are only those within the cell. By the forces that set off that motion, the phonons' mean energy is 20 meV, and so the Huang–Rhys factor is 28. That makes the band 0.25 eV wide at half its height in the cold, and 0.41 eV at 300 K. The two states' parabolas cross 0.50 eV up, which is the classical barrier to capture without light. Any error in HSE06's gap passes into these energies.", "At a charge of +2 at least one starting structure didn't settle, or rearranged the whole cell, and is left out. That near the conduction-band bottom, and at so high a charge, (−1/−2) may not lie in the gap at all, given the error of the correction for the cell's size.", "These further numbers aren't settled. A state at a charge of +2 isn't counted, since the whole cell rearranged. If it is counted, then by r²SCAN+rVV10's own states, at +2, +1, 0, −1 and −2, (+2/+1) lies 0.22 eV above the valence-band top."]}, "run_times": {"this_property": ["Our DFT code, r²SCAN single point, 2 runs (12 atoms): 12 s (36 k-points) and 18 s (5×5×5 k-mesh) on 4 vCPUs (AMD EPYC 9R45).", "Our DFT code, r²SCAN single point with band energies, 3 runs (12 atoms): from 23 s (36 k-points, bands at 5 k-points) to 43 s (36 k-points, bands at 75 k-points) on 4 vCPUs (Intel Xeon), summing to 99 s.", "Our DFT code, HSE06 single point (12 atoms, 36 k-points): 84 s on 16 vCPUs (Intel Xeon).", "Our DFT code, r²SCAN DFPT Γ-point phonons, permittivity and Born charges with their ground state (12 atoms, 48 k-points, further k-points of its own for the field's response): 95 s on 16 vCPUs (AMD EPYC).", "pydefect, finite-size charge corrections, 18 runs: 1 to 2 s each on 4 vCPUs (AMD EPYC), summing to 23 s.", "Its runs, timed or not, include those on the perfect crystal, and any on an element, but not those behind its hull of competing phases."]}}